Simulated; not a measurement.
{"formula": "TiW(PO4)3", "space_group": "R3c", "property": "effective masses", "method": {"name": "r²SCAN+U without spin–orbit coupling or phonons, as the bare bands' conductivity masses, averaged over each edge's carriers at 300 K", "program": "The DFT code and BoltzTraP2 26.3.1"}, "notes": ["A carrier's mass is the harmonic mean over directions.", "The distance to the next band is the least at one k-point, among the states within 0.1 eV of the edge.", "Spin–orbit coupling on its heavy atoms can change the masses markedly.", "The moments are held in their order, which a real crystal may have lost at 300 K. Another order, even of nearly the same energy, can halve or double a heavy mass.", "Values are capped at 50 mₑ. A heavier mass is only rough, and the interpolation's noise can make it far too light.", "These masses can depend strongly on the U, and with the same U two codes differed by a quarter in one of our tests. Real carriers in such a crystal may hop as small polarons, which are left out.", "Coordinates of k are in the reciprocal axes of the conventional cell.", "The remaining notes are on the crystal's structure and ground state.", "The gap in r²SCAN+U may be too narrow, but a U on Mo or W can also open a gap in a crystal that is really a metal.", "The magnetic orders were compared without spin–orbit coupling, which is strong on W, and can change which is lowest.", "r²SCAN+U can choose the wrong magnetic order, or give one to a crystal that really has none.", "A U can give moments to a compound with one d electron that really has none, as it does the metal SrVO₃, and VO₂, whose ions really pair."], "caution": "Some of these results are doubtful; see the notes after them.", "values": {"electron_mass_mₑ": 8.0, "electron_masses_by_direction_mₑ": {"in the ab plane": 11, "along c": 5.2}, "electron_density_of_states_mass_mₑ": 12, "effective_density_of_conduction_states_at_300_K_per_cm3": 1.1e+21, "conduction_bottom_at": "near k = (0.13, 0, 0.13)", "distance_to_the_next_conduction_band_of_its_spin_eV": 0.0, "hole_mass_mₑ": "over 50", "hole_masses_by_direction_mₑ": {"in the ab plane": "over 50", "along c": 39}, "hole_density_of_states_mass_mₑ": 16, "effective_density_of_valence_states_at_300_K_per_cm3": 1.6e+21, "valence_top_at": "near k = (0.13, 0, 0.13)", "distance_to_the_next_valence_band_of_its_spin_eV": 1.53}, "structure": {"cell": {"a": 8.646, "c": 21.452}, "sites": [["Ti", "6a", 0, 0, 0.0001], ["W", "6a", 0, 0, 0.2197], ["P", "18b", 0.0035, 0.2866, 0.1098], ["O", "18b", 0.0223, 0.1931, 0.0533], ["O", "18b", 0.0278, 0.1967, 0.7716], ["O", "18b", 0.1568, 0.4665, 0.8363], ["O", "18b", 0.1662, 0.4708, 0.1163]], "relaxed_in": "r²SCAN+U (U = 1.4 eV on Ti and 3 eV on W)", "starting_structure": "a calculated one from the Materials Project"}, "ground_state": {"method": "r²SCAN+U", "program": "dft", "energy_above_hull_meV_per_atom": 7, "magnetic_order": "antiferromagnetic"}, "notes_on_the_results": {"notes": ["Holes, whose edge lies at a point near k = (0.13, 0, 0.13): 140 mₑ in the ab plane and 38.8 along c, with a harmonic mean of 75. Their density-of-states mass, with all bands and valleys, is 16.2 mₑ. At the edge's own wavevector, the next band of its spin lies 1.53 eV lower. Among the states within 0.1 eV of the edge, that vertical distance is no smaller."], "on_the_method": {"known_error": "We have no test on magnets or on bands as narrow as its electrons' and holes', whose masses depend strongly on the functional and the U, and whose real carriers often hop as small polarons."}}, "run_times": {"this_property": ["r²SCAN+U single point with band energies, 6 runs (34 atoms, 108 k-points, spin-polarised): from 45 s (bands at 1 k-point) to 4.5 min (bands at 320 k-points) on 16 vCPUs (AMD EPYC), summing to 15 min.", "BoltzTraP2, band interpolation and Boltzmann transport (34 atoms, 14 bands, 262 irreducible k-points): 6 s on 4 vCPUs (Intel Xeon).", "Together these used 4.0 vCPU-hours."]}}